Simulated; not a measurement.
{"material": "amorphous Al₂Zr₂O₇ on 4H-SiC", "family": "amorphous insulators on GaN and silicon carbide", "design": {"channel": "4H-SiC", "host": "Al", "guest": "Zr", "share": 0.5, "nitrogen": 0}, "what": "one cell of amorphous Al₂Zr₂O₇", "formula": "Al20Zr20O70", "method": "Quenched from the melt with the learned potential PET-MAD, which also gave the vibrations, and relaxed with its cell in r²SCAN (our DFT code). The gap with vibrations is from one snapshot, so its difference from the gap at rest is noisy. A gap is at Γ. It passes over one filled level for every 20 anions, and up to as many empty ones that are spread over fewer than ten atoms. The optical permittivity is from r²SCAN in VASP.", "check_against_measurements": {"summary": "Barriers for holes were compared with 18 photoemission values from three groups, mostly of simple oxides on GaN. A change of insulator within one group's values was 0.63 eV off, against 1.03 eV for predicting no change, but among the metal oxides alone it was hardly better than predicting no change. Barriers for electrons failed the same check (1.6 eV off, no better than no change), and oxynitrides, the interface's own dipole and the other properties are unchecked.", "properties": {"barrier for holes": {"bar": "missed, with an error in a change of 0.63 eV, where 0.5 was allowed and predicting no change gives 1.03", "least_change_taken_as_resolved": "0.65 eV"}}, "failed": {"barrier for electrons": "an error in a change of 1.63 eV, against a bar of 0.50 and 1.60 for predicting no change"}}, "known_limit": "Against 12 measured cases on GaN and SiC, ten of this method's conduction edges were within about 0.8 eV, as often high as low. MgO's was about 3 eV too low, and that of an oxide of Al and Ti 1.5 eV too high. So a change in the barrier for electrons between insulators was no better than predicting none.", "caveats": ["By our own rule, a cell is partly crystallised if its cations' strongest Bragg peak is over half a perfect crystal's. Glassy ones have 0.15 to 0.4 of it, and some lie between.", "The hybrid's gaps of these glasses can miss those of real films by about 2 eV either way. Silica's is 9.9 eV against a measured 8.9 (Afanas'ev and Stesmans, 2000), and MgO's barriers on GaN are 2.3 eV for holes and 0.1 for electrons, against a measured 1.2 and 2.8 (Supardan and colleagues, 2019)."], "quench_ps": 14.1, "partly_crystallised": false, "density_g_cm3": 4.307, "optical_permittivity_zz": 3.628, "gap_ev": {"r2scan": 4.107, "hse06": 5.213, "dielectric_dependent_pbe0": 6.231, "dielectric_dependent_pbe0_with_vibrations": 6.466}, "cations": {"Al": {"anions_around": 4.45, "median_bond_angstrom": 1.806}, "Zr": {"anions_around": 6.75, "median_bond_angstrom": 2.164}}, "largest_force_left_ev_angstrom": 0.043, "structure_from_learned_potential": {"lattice_angstrom": [[11.041, 0.0, 0.0], [0.0, 11.041, 0.0], [0.0, 0.0, 11.041]], "sites_fractional": [["Al", 0.862, 0.4764, 0.4192], ["O", 0.3898, 0.5803, 0.7551], ["O", 0.0517, 0.2258, 0.9147], ["Zr", 0.3527, 0.3393, 0.4485], ["O", 0.1719, 0.4404, 0.0273], ["Zr", 0.8201, 0.8999, 0.119], ["O", 0.7203, 0.0366, 0.7449], ["O", 0.3042, 0.981, 0.4806], ["Zr", 0.8147, 0.4277, 0.1421], ["O", 0.8967, 0.0537, 0.544], ["O", 0.5213, 0.9832, 0.9116], ["O", 0.7814, 0.9855, 0.2898], ["O", 0.1331, 0.0425, 0.6563], ["Zr", 0.1667, 0.2255, 0.7568], ["O", 0.5887, 0.6885, 0.6123], ["Al", 0.9634, 0.1867, 0.0503], ["O", 0.7818, 0.7045, 0.115], ["Zr", 0.6154, 0.1309, 0.5907], ["O", 0.0705, 0.1382, 0.4194], ["O", 0.0142, 0.1386, 0.2012], ["Zr", 0.5819, 0.6888, 0.077], ["O", 0.4724, 0.1812, 0.4468], ["O", 0.3488, 0.31, 0.815], ["Zr", 0.8061, 0.6742, 0.9173], ["O", 0.7053, 0.5289, 0.0076], ["Al", 0.6782, 0.9889, 0.892], ["O", 0.7565, 0.5087, 0.5409], ["Al", 0.7396, 0.4217, 0.678], ["O", 0.4236, 0.803, 0.0729], ["Zr", 0.505, 0.9779, 0.1027], ["O", 0.6297, 0.3635, 0.1244], ["O", 0.9253, 0.5473, 0.0157], ["Zr", 0.5844, 0.5895, 0.422], ["Al", 0.9485, 0.6769, 0.1378], ["Zr", 0.9844, 0.7652, 0.661], ["O", 0.2983, 0.1425, 0.2711], ["Al", 0.5444, 0.6239, 0.751], ["Al", 0.1434, 0.5848, 0.5218], ["O", 0.236, 0.8175, 0.2512], ["O", 0.1706, 0.3382, 0.321], ["O", 0.9899, 0.3514, 0.1192], ["O", 0.6823, 0.276, 0.6529], ["Al", 0.012, 0.9165, 0.932], ["O", 0.152, 0.6781, 0.6504], ["O", 0.2374, 0.4626, 0.518], ["Zr", 0.9883, 0.4052, 0.9024], ["Al", 0.4286, 0.4765, 0.1599], ["O", 0.5487, 0.1634, 0.1847], ["O", 0.0173, 0.2631, 0.6583], ["O", 0.6282, 0.9534, 0.5056], ["Al", 0.0556, 0.0201, 0.5237], ["Al", 0.3976, 0.2234, 0.1555], ["O", 0.491, 0.9617, 0.298], ["Al", 0.1427, 0.1809, 0.2833], ["O", 0.1079, 0.6535, 0.1344], ["O", 0.7586, 0.8595, 0.9315], ["Al", 0.673, 0.8065, 0.5508], ["O", 0.7046, 0.1833, 0.4307], ["O", 0.1409, 0.422, 0.7954], ["O", 0.7252, 0.4557, 0.32], ["O", 0.1542, 0.6615, 0.3864], ["Zr", 0.6127, 0.2961, 0.3209], ["Zr", 0.3114, 0.9905, 0.6589], ["O", 0.6343, 0.853, 0.1674], ["O", 0.968, 0.9138, 0.7713], ["O", 0.9622, 0.8112, 0.2365], ["O", 0.9315, 0.0259, 0.0144], ["O", 0.5194, 0.4171, 0.4611], ["Zr", 0.8699, 0.1427, 0.356], ["Al", 0.0904, 0.8027, 0.3322], ["O", 0.9168, 0.3215, 0.409], ["O", 0.6745, 0.7562, 0.397], ["O", 0.7762, 0.2362, 0.2226], ["O", 0.8553, 0.425, 0.7895], ["O", 0.5424, 0.5832, 0.2222], ["Zr", 0.0753, 0.3302, 0.5106], ["O", 0.816, 0.83, 0.6162], ["Al", 0.641, 0.9082, 0.3382], ["Al", 0.6839, 0.206, 0.077], ["O", 0.695, 0.0454, 0.0473], ["Al", 0.8479, 0.98, 0.675], ["O", 0.5915, 0.2303, 0.9316], ["Al", 0.278, 0.6931, 0.7548], ["O", 0.3729, 0.1021, 0.0499], ["O", 0.8232, 0.2723, 0.0067], ["O", 0.2461, 0.2451, 0.5702], ["O", 0.3368, 0.832, 0.7245], ["Zr", 0.4276, 0.1486, 0.8752], ["O", 0.2317, 0.658, 0.9047], ["O", 0.9171, 0.658, 0.7739], ["Zr", 0.2356, 0.7685, 0.0553], ["O", 0.398, 0.3484, 0.0463], ["O", 0.9334, 0.54, 0.2584], ["O", 0.0014, 0.5136, 0.5093], ["O", 0.2991, 0.5545, 0.2161], ["Zr", 0.114, 0.4773, 0.1917], ["O", 0.4567, 0.5485, 0.0068], ["O", 0.4246, 0.347, 0.2668], ["Al", 0.3018, 0.6812, 0.3186], ["O", 0.4208, 0.66, 0.4171], ["O", 0.2673, 0.0854, 0.8222], ["Al", 0.3918, 0.0554, 0.3772], ["O", 0.6121, 0.694, 0.8812], ["O", 0.053, 0.8658, 0.4781], ["O", 0.4663, 0.0952, 0.6935], ["Zr", 0.2925, 0.4667, 0.8989], ["O", 0.6153, 0.4791, 0.7703], ["O", 0.9521, 0.7835, 0.0012], ["Zr", 0.5789, 0.4124, 0.9432], ["O", 0.163, 0.9017, 0.9734]]}, "structure_after_r2scan": {"lattice_angstrom": [[11.084, -0.066, -0.031], [-0.066, 11.153, 0.043], [-0.031, 0.043, 10.866]], "sites_fractional": [["Al", 0.863, 0.4748, 0.4196], ["O", 0.3893, 0.5803, 0.7529], ["O", 0.0512, 0.2291, 0.9157], ["Zr", 0.3552, 0.3411, 0.4519], ["O", 0.1677, 0.4462, 0.0235], ["Zr", 0.82, 0.8985, 0.1206], ["O", 0.7227, 0.0356, 0.7442], ["O", 0.3015, 0.9845, 0.4781], ["Zr", 0.8136, 0.427, 0.1408], ["O", 0.8979, 0.0502, 0.5424], ["O", 0.5215, 0.9841, 0.9091], ["O", 0.7822, 0.9862, 0.2902], ["O", 0.1332, 0.0432, 0.6574], ["Zr", 0.1662, 0.2238, 0.7575], ["O", 0.5907, 0.686, 0.6117], ["Al", 0.9595, 0.187, 0.048], ["O", 0.7803, 0.7046, 0.1164], ["Zr", 0.6179, 0.1295, 0.5924], ["O", 0.0706, 0.1394, 0.4186], ["O", 0.0123, 0.1411, 0.1994], ["Zr", 0.5817, 0.6904, 0.0774], ["O", 0.4737, 0.1827, 0.4467], ["O", 0.3493, 0.3097, 0.8155], ["Zr", 0.8064, 0.674, 0.9162], ["O", 0.7062, 0.5277, 0.0066], ["Al", 0.6779, 0.9872, 0.8921], ["O", 0.7579, 0.5091, 0.5408], ["Al", 0.7385, 0.4212, 0.6783], ["O", 0.4252, 0.8025, 0.073], ["Zr", 0.5046, 0.9779, 0.1019], ["O", 0.6294, 0.3622, 0.1239], ["O", 0.9245, 0.5496, 0.0158], ["Zr", 0.5843, 0.5896, 0.4219], ["Al", 0.9475, 0.6773, 0.1396], ["Zr", 0.9873, 0.7664, 0.6603], ["O", 0.2972, 0.1443, 0.2693], ["Al", 0.5442, 0.621, 0.7503], ["Al", 0.1431, 0.5816, 0.5251], ["O", 0.2387, 0.8155, 0.252], ["O", 0.17, 0.3375, 0.3172], ["O", 0.988, 0.354, 0.118], ["O", 0.6794, 0.2767, 0.6554], ["Al", 0.0123, 0.9167, 0.9332], ["O", 0.1521, 0.6767, 0.6523], ["O", 0.2381, 0.4632, 0.5143], ["Zr", 0.9911, 0.4083, 0.9013], ["Al", 0.4256, 0.4776, 0.1615], ["O", 0.5476, 0.1652, 0.186], ["O", 0.0177, 0.2586, 0.656], ["O", 0.631, 0.9517, 0.5076], ["Al", 0.056, 0.0206, 0.523], ["Al", 0.3978, 0.2243, 0.1546], ["O", 0.4915, 0.9643, 0.2992], ["Al", 0.1424, 0.1824, 0.2808], ["O", 0.1064, 0.6547, 0.135], ["O", 0.7547, 0.8585, 0.9325], ["Al", 0.6736, 0.8054, 0.5514], ["O", 0.7055, 0.1818, 0.4322], ["O", 0.1421, 0.4203, 0.7901], ["O", 0.727, 0.4534, 0.3188], ["O", 0.1538, 0.6626, 0.3897], ["Zr", 0.6132, 0.2952, 0.322], ["Zr", 0.3091, 0.9907, 0.6586], ["O", 0.6342, 0.854, 0.1687], ["O", 0.9688, 0.9131, 0.771], ["O", 0.9629, 0.8107, 0.2388], ["O", 0.9307, 0.0251, 0.0132], ["O", 0.5212, 0.4185, 0.4651], ["Zr", 0.87, 0.1431, 0.3567], ["Al", 0.0931, 0.803, 0.3334], ["O", 0.9164, 0.3212, 0.4092], ["O", 0.6732, 0.7571, 0.3958], ["O", 0.7748, 0.2359, 0.2228], ["O", 0.8567, 0.4264, 0.7879], ["O", 0.542, 0.5815, 0.2231], ["Zr", 0.0765, 0.33, 0.5091], ["O", 0.8166, 0.827, 0.6174], ["Al", 0.641, 0.9092, 0.3384], ["Al", 0.6827, 0.2055, 0.0763], ["O", 0.6937, 0.0464, 0.0475], ["Al", 0.8478, 0.9761, 0.6744], ["O", 0.5885, 0.2334, 0.9324], ["Al", 0.2801, 0.6935, 0.7542], ["O", 0.3761, 0.1025, 0.0489], ["O", 0.8213, 0.2704, 0.0052], ["O", 0.2466, 0.2464, 0.5716], ["O", 0.3357, 0.8328, 0.7245], ["Zr", 0.4292, 0.1488, 0.8714], ["O", 0.2353, 0.6566, 0.9055], ["O", 0.9222, 0.6587, 0.7758], ["Zr", 0.2364, 0.7675, 0.0554], ["O", 0.3918, 0.351, 0.0481], ["O", 0.9334, 0.5403, 0.2599], ["O", 0.0026, 0.5097, 0.5105], ["O", 0.2977, 0.5558, 0.2162], ["Zr", 0.1113, 0.4785, 0.1915], ["O", 0.4575, 0.5478, 0.0064], ["O", 0.4259, 0.3477, 0.2683], ["Al", 0.3011, 0.6796, 0.3213], ["O", 0.4215, 0.6586, 0.4191], ["O", 0.2676, 0.086, 0.8236], ["Al", 0.3925, 0.0586, 0.3762], ["O", 0.6117, 0.6917, 0.8808], ["O", 0.0556, 0.867, 0.48], ["O", 0.4652, 0.0937, 0.6904], ["Zr", 0.2929, 0.4653, 0.8971], ["O", 0.6142, 0.4785, 0.7689], ["O", 0.9493, 0.7846, 0.0011], ["Zr", 0.5774, 0.4135, 0.9446], ["O", 0.1625, 0.8995, 0.9741]]}, "run_times": ["r²SCAN and HSE06 on the channel's crystal in our DFT code (8 atoms): 8 s on 16 vCPUs (Intel Xeon).", "melt, quench and vibrations of the glass with PET-MAD, 6 runs (110 atoms): 1,083 to 4,447 s each on 4 vCPUs (AMD EPYC, Intel Xeon).", "r²SCAN relaxation of the glass in our DFT code, 6 runs (110 atoms): 102 to 348 s each on 16 vCPUs (AMD EPYC, Intel Xeon).", "levels of the glass in our DFT code, once with HSE06 and twice with dielectric-dependent PBE0, 6 runs (110 atoms): 188 to 1,112 s each on 16 vCPUs (AMD EPYC, Intel Xeon).", "melt and quench of the insulator on the channel with PET-MAD, 10 runs (279 atoms): 1,060 to 5,962 s each on 16 vCPUs (AMD EPYC, Intel Xeon).", "r²SCAN relaxation of the stack in our DFT code, 10 runs (375 atoms): 129 to 354 s each on 16 vCPUs (AMD EPYC, Intel Xeon)."]}